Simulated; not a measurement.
{"subject": "Diffusion of Br along the coincidence interface of Cu(111) with Ru(0001)", "series": ["Solutes and the host's own atoms diffusing along the coincidence interface of Cu(111) with Ru(0001), in which the moving element changes", "Diffusion of Br along interfaces of Cu (fcc), in which the liner or cap changes"], "method": "Plane-wave PAW r²SCAN, at a cutoff of 450 eV, with no spin–orbit coupling, zero-point energy, tunnelling or entropy. The periodic cell has 417 sites and one defect, 15.8 Å from its images. Its size is fixed, as are the atoms at its second interface, 14.7 Å away through the Cu and 8.7 Å on the other side. The perfect crystal's cell has 108 sites, and meshes that are about as dense. A learned potential proposed the defect's forms and the hops between them, some of several atoms at once, from 4.5 Å into the Cu, where heights are negative, to 1.0 Å beyond the interface. The guest wasn't tried on the sites of the Ru or inside that, where it may lie lower. An optimiser of ours then relaxed on r²SCAN's forces the forms that might be lowest, and the forms and saddles of the lowest routes, aiming at 0.03 eV/Å, on 2 k-points and with a Gaussian smearing of 0.25 eV. Those runs had no spin. For some lesser hop it found only a path that stays under the route's top, and no saddle. Hops in which atoms pass from site to site in a ring round the cell were left out. Each relaxed hop was traced from end to end, in steps that move no atom by more than about 1 Å, so a short one may have no points but its ends and its top. No frequencies were calculated. Each energy is a single point on 12 k-points, with a search for lower electronic states, extrapolated from a smearing of 0.15 eV. There the program solves a few k-points and interpolates to the rest, and the search's trials take a coarser mesh. The other methods are such single points on r²SCAN's deciding structures, on 12 k-points, scaled to their own volume of Cu: PBEsol (360 eV, lengths × 0.9964) and RPBE (360 eV, lengths × 1.0269). Lengths, charges and moments are r²SCAN's. A route is a chain of hops that carries Br on without end, at least partly along the named direction, and its migration barrier is its highest point over that defect's lowest form. A guest and its vacancy or extra atom travel together, within about half the cell's width, so routes on which they part are left out. Each activation energy counts from the lowest state in its own cell, so where the interface binds the mover it can have a higher one than the crystal and still carry more. An activation energy adds the cost of forming that defect from the lowest state of Br in the same cell, with the host's atoms taken from or given to the perfect crystal.", "known_errors": "In random cases without a gap, a second search, twice as hard and on another potential, changed the easiest direction's value by 0.03 eV on average (2% of the mean value), and by over 0.1 eV in 4 of 32, and the other direction's by 0.02 eV on average (1% of the mean value), and by over 0.1 eV in 3 of 32. In tests, mostly of metals' grain boundaries, a new search in a cell of about twice the area changed the easiest direction's value by 0.15 eV on average (8% of the mean value), and by over 0.1 eV in 7 of 12, and the other direction's by 0.13 eV on average (6% of the mean value), and by over 0.1 eV in 3 of 11. One ordered boundary or interface at 0 K isn't a real one, which is more disordered and has many routes.", "lab_check": "This sort missed its lab check, of activation energies along wires' interfaces. Differences between liners or caps were off by 0.39 eV, or 128% of their measured size. Real liners and caps are often amorphous, and ours are crystals.", "clean_interface": {"method": "r²SCAN", "surface_cells_of_wire_and_partner": [13, 12], "angle_between_their_shortest_lattice_vectors_deg": 16.1, "wire_strain_percent": 0, "partner_principal_strains_percent": [-2.7, -2.7], "wire_thickness_A": 14.7, "partner_thickness_A": 8.7, "wire_atoms_in_a_full_layer": 13, "wire_atoms_added_at_the_interface": 0, "wires_outer_layers": [{"atoms": 13, "spacing_from_the_partners_first_layer_A": 2.29}], "pairs_across_the_interface": {"Cu-Ru": {"shortest_A": 2.47, "within_3.34_A": {"pairs_per_nm2": 58.4, "mean_A": 2.85}}}, "work_of_separation_J_m2": 3.27, "work_of_parting_one_layer_within_the_wire_J_m2": 3.22, "found_by": "learned potentials' searches over translations and the number of the wire's atoms, with the lowest forms relaxed in r²SCAN. The orientation and termination were chosen, and the interface was kept sharp."}, "doubts": ["This cell has three times the area of our usual one for this interface, in which a defect can join its own image, so other movers' values in that one aren't strictly comparable."], "in_the_perfect_crystal": [{"defect": "Br on a site", "searched": {"PET-MAD": {"starts": 5, "forms": 1}, "r²SCAN": {"forms": 1}}, "forms": [{"form": "A", "Br": {"neighbours_A": {"Cu": [2.64, 2.64, 2.64, 2.64, 2.64, 2.64, 2.64, 2.64, 2.64, 2.64, 2.64, 2.64]}, "next_atom_beyond_those_A": 3.6, "Voronoi_volume_A3": 13.0, "from_the_nearest_Cu_site_A": 0.0, "Bader_charge_e": -0.46}, "over_the_lowest_form_eV": {"r²SCAN": 0.0}}], "lowest_form_over_the_lowest_state_of_Br_here_eV": {"r²SCAN": 0.0, "PBEsol": 0.0, "RPBE": 0.0}}, {"defect": "Br in place of Cu, with one Cu vacancy", "searched": {"PET-MAD": {"starts": 20, "forms": 5, "paths": 9}, "r²SCAN": {"forms": 2, "paths": 2, "further_tops_looked_at": 1}}, "forms": [{"form": "A", "Br": {"neighbours_A": {"Cu": [2.43, 2.43, 2.43, 2.44, 2.69, 2.7]}, "next_atom_beyond_those_A": 3.02, "Voronoi_volume_A3": 15.3, "from_the_nearest_Cu_site_A": 0.75, "Bader_charge_e": -0.44}, "emptiest_Cu_site_before_it_was_emptied": {"neighbours_A": {"Cu": [2.53, 2.53, 2.53, 2.53, 2.53, 2.53, 2.53, 2.53, 2.53, 2.53, 2.53, 2.53]}, "next_atom_beyond_those_A": 3.58, "Voronoi_volume_A3": 11.4}, "nearest_atom_to_that_site_now_A": 1.78, "Br_to_that_A": 1.78, "over_the_lowest_form_eV": {"r²SCAN": 0.0}}, {"form": "B", "Br": {"neighbours_A": {"Cu": [2.63, 2.63, 2.63, 2.63, 2.63, 2.63, 2.63, 2.64, 2.64, 2.64, 2.66, 2.66]}, "next_atom_beyond_those_A": 3.58, "Voronoi_volume_A3": 13.0, "from_the_nearest_Cu_site_A": 0.01, "Bader_charge_e": -0.46}, "emptiest_Cu_site_before_it_was_emptied": {"neighbours_A": {"Cu": [2.53, 2.53, 2.53, 2.53, 2.53, 2.53, 2.53, 2.53, 2.53, 2.53, 2.53, 2.53]}, "next_atom_beyond_those_A": 3.58, "Voronoi_volume_A3": 11.4}, "nearest_atom_to_that_site_now_A": 2.41, "Br_to_that_A": 4.37, "over_the_lowest_form_eV": {"r²SCAN": 0.77}}], "lowest_form_over_the_lowest_state_of_Br_here_eV": {"r²SCAN": 0.37, "PBEsol": 0.56, "RPBE": 0.32}, "main_hops": [{"hop": 1, "between_forms": ["A", "A"], "atoms_that_move_A": [["Br", 1.03]], "Br_at_the_top": {"neighbours_A": {"Cu": [2.4, 2.4, 2.4, 2.41]}, "next_atom_beyond_those_A": 2.84, "Voronoi_volume_A3": 15.7, "Bader_charge_e": -0.44}, "top_over_its_two_ends_eV": {"r²SCAN": [0.02, 0.02]}, "top_over_the_lowest_form_eV": {"r²SCAN": 0.02}}, {"hop": 2, "between_forms": ["A", "B"], "atoms_that_move_A": [["Cu", 2.42]], "Cu_at_the_top": {"neighbours_A": {"Cu": [2.32, 2.34, 2.36, 2.38]}, "next_atom_beyond_those_A": 2.63, "Voronoi_volume_A3": 14.4, "Bader_charge_e": 0.08}, "top_over_its_two_ends_eV": {"r²SCAN": [1.07, 0.3]}, "top_over_the_lowest_form_eV": {"r²SCAN": 1.07}}], "lowest_route_in_any_direction": {"hops_in_a_repeat": 7, "repeat_A": 2.53, "highest_hop": 2, "migration_barrier_eV": {"r²SCAN": 1.07, "PBEsol": 1.03, "RPBE": 0.93}}}, {"defect": "Br as an interstitial, or on a site beside an interstitial Cu atom", "not_calculated": "The learned potential put this defect's forms, and any routes that it found, over 1 eV above another's."}], "at_the_interface": [{"defect": "Br on a site", "searched": {"PET-MAD": {"starts": 26, "forms": 10}, "r²SCAN": {"forms": 1}}, "forms": [{"form": "A", "Br": {"height_A": -1.24, "neighbours_A": {"Ru": [2.49], "Cu": [2.58, 2.58, 2.6, 2.6, 2.63, 2.67, 2.68, 2.72, 2.77]}, "next_atom_beyond_those_A": 3.32, "Voronoi_volume_A3": 13.9, "from_the_nearest_Cu_site_A": 0.13, "Bader_charge_e": -0.43}, "over_the_lowest_form_eV": {"r²SCAN": 0.0}}], "lowest_form_over_the_lowest_state_of_Br_here_eV": {"r²SCAN": 0.11, "PBEsol": 0.0, "RPBE": 0.06}}, {"defect": "Br in place of Cu, with one Cu vacancy", "searched": {"PET-MAD": {"starts": 280, "forms": 213, "paths": 377}, "r²SCAN": {"forms": 15, "paths": 14, "further_tops_looked_at": 5}}, "forms": [{"form": "A", "Br": {"height_A": -1.01, "neighbours_A": {"Cu": [2.46, 2.47, 2.48], "Ru": [2.54, 2.56]}, "next_atom_beyond_those_A": 2.92, "Voronoi_volume_A3": 16.3, "from_the_nearest_Cu_site_A": 1.06, "Bader_charge_e": -0.39}, "emptiest_Cu_site_before_it_was_emptied": {"height_A": -1.24, "neighbours_A": {"Cu": [2.44, 2.46, 2.49, 2.51, 2.51, 2.51, 2.53, 2.59, 2.6], "Ru": [2.47]}, "next_atom_beyond_those_A": 3.17, "Voronoi_volume_A3": 12.2}, "nearest_atom_to_that_site_now_A": 1.49, "Br_to_that_A": 1.49, "over_the_lowest_form_eV": {"r²SCAN": 0.0}}, {"form": "B", "Br": {"height_A": -0.97, "neighbours_A": {"Cu": [2.38, 2.42, 2.51, 2.91], "Ru": [2.55, 2.59, 2.82]}, "next_atom_beyond_those_A": 3.02, "Voronoi_volume_A3": 15.9, "from_the_nearest_Cu_site_A": 0.92, "Bader_charge_e": -0.4}, "emptiest_Cu_site_before_it_was_emptied": {"height_A": -1.15, "neighbours_A": {"Cu": [2.44, 2.46, 2.47, 2.48, 2.52, 2.6, 2.6, 2.61, 2.63], "Ru": [2.51, 2.84, 3.04]}, "next_atom_beyond_those_A": 3.45, "Voronoi_volume_A3": 12.2}, "nearest_atom_to_that_site_now_A": 1.75, "Br_to_that_A": 1.75, "over_the_lowest_form_eV": {"r²SCAN": 0.87}}, {"form": "C", "Br": {"height_A": -1.12, "neighbours_A": {"Cu": [2.47, 2.61, 2.63, 2.63, 2.67, 2.69, 2.76, 2.79, 2.93], "Ru": [2.51, 2.87]}, "next_atom_beyond_those_A": 3.17, "Voronoi_volume_A3": 14.0, "from_the_nearest_Cu_site_A": 0.09, "Bader_charge_e": -0.42}, "emptiest_Cu_site_before_it_was_emptied": {"height_A": -1.15, "neighbours_A": {"Cu": [2.44, 2.46, 2.47, 2.48, 2.52, 2.6, 2.6, 2.61, 2.63], "Ru": [2.51, 2.84, 3.04]}, "next_atom_beyond_those_A": 3.45, "Voronoi_volume_A3": 12.2}, "nearest_atom_to_that_site_now_A": 2.1, "Br_to_that_A": 4.19, "over_the_lowest_form_eV": {"r²SCAN": 1.33}}], "lowest_form_over_the_lowest_state_of_Br_here_eV": {"r²SCAN": 0.0, "PBEsol": 0.04, "RPBE": 0.0}, "main_hops": [{"hop": 1, "between_forms": ["one that isn't listed", "one that isn't listed"], "atoms_that_move_A": [["Cu", 2.98]], "Cu_at_the_top": {"height_A": -1.0, "neighbours_A": {"Cu": [2.27, 2.37], "Br": [2.33], "Ru": [2.59, 2.61, 2.73]}, "next_atom_beyond_those_A": 2.95, "Voronoi_volume_A3": 15.0, "Bader_charge_e": 0.15}, "top_over_the_lowest_form_eV": {"r²SCAN": 1.48}}, {"hop": 2, "between_forms": ["one that isn't listed", "one that isn't listed"], "atoms_that_move_A": [["Cu", 2.83], ["Br", 1.55]], "Br_at_the_top": {"height_A": -1.27, "neighbours_A": {"Cu": [2.36, 2.57, 2.59, 2.62, 2.63, 2.69, 2.72, 2.74], "Ru": [2.49]}, "next_atom_beyond_those_A": 3.39, "Voronoi_volume_A3": 14.2, "Bader_charge_e": -0.43}, "top_over_the_lowest_form_eV": {"r²SCAN": 1.5}}, {"hop": 3, "between_forms": ["one that isn't listed", "one that isn't listed"], "atoms_that_move_A": [["Cu", 2.06], ["Br", 1.22]], "Br_at_the_top": {"height_A": -1.12, "neighbours_A": {"Cu": [2.45, 2.52, 2.63, 2.68, 2.77, 2.82, 2.85, 2.86, 2.95], "Ru": [2.51, 2.81]}, "next_atom_beyond_those_A": 3.23, "Voronoi_volume_A3": 14.4, "Bader_charge_e": -0.41}, "top_over_the_lowest_form_eV": {"r²SCAN": 1.53}}, {"hop": 4, "between_forms": ["B", "C"], "atoms_that_move_A": [["Cu", 2.08], ["Br", 1.68]], "Br_at_the_top": {"height_A": -1.19, "neighbours_A": {"Ru": [2.5, 3.04], "Cu": [2.53, 2.53, 2.6, 2.62, 2.66, 2.66, 2.7, 2.85]}, "next_atom_beyond_those_A": 3.2, "Voronoi_volume_A3": 14.3, "Bader_charge_e": -0.42}, "top_over_its_two_ends_eV": {"r²SCAN": [0.7, 0.24]}, "top_over_the_lowest_form_eV": {"r²SCAN": 1.57}}], "lowest_route_along_[-101]": {"hops_in_a_repeat": 13, "repeat_A": {"[-101]": 6.32, "[1-21]": 6.57}, "highest_hop": 4, "migration_barrier_eV": {"r²SCAN": 1.57, "PBEsol": 1.51, "RPBE": 1.36}}, "lowest_route_along_[1-21]": {"hops_in_a_repeat": 13, "repeat_A": {"[-101]": 6.32, "[1-21]": 6.57}, "highest_hop": 4, "migration_barrier_eV": {"r²SCAN": 1.57, "PBEsol": 1.51, "RPBE": 1.36}}}, {"defect": "Br as an interstitial, or on a site beside an interstitial Cu atom", "not_calculated": "The learned potential put this defect's forms, and any routes that it found, over 1 eV above another's."}], "result": {"in the perfect crystal": {"carried_in_r²SCAN_by": "Br in place of Cu, with one Cu vacancy", "activation_energy_eV": {"r²SCAN": 1.44, "PBEsol": 1.59, "RPBE": 1.25}}, "along [-101]": {"carried_in_r²SCAN_by": "Br in place of Cu, with one Cu vacancy", "activation_energy_eV": {"r²SCAN": 1.57, "PBEsol": 1.56, "RPBE": 1.36}}, "along [1-21]": {"carried_in_r²SCAN_by": "Br in place of Cu, with one Cu vacancy", "activation_energy_eV": {"r²SCAN": 1.57, "PBEsol": 1.56, "RPBE": 1.36}}, "segregation_energy_eV_negative_if_bound": {"r²SCAN": -0.57, "PBEsol": -0.44, "RPBE": -0.5}, "easiest_top_over_the_lowest_state_in_the_perfect_crystal_eV": {"r²SCAN": 0.99, "PBEsol": 1.11, "RPBE": 0.86}, "easiest_direction_less_the_perfect_crystal_eV": {"r²SCAN": 0.13, "PBEsol": -0.04, "RPBE": 0.11}, "agreement": "In r²SCAN and RPBE the activation energy is higher along the interface. In PBEsol the difference is within 0.05 eV of zero. They span 0.17 eV, or 131% of the largest.", "with_the_segregation_energy_counted": {"about": "That difference plus the segregation energy is the change in the activation energy of the flux of Br, while it's dilute and in equilibrium with the perfect crystal. A strongly bound one soon fills its sites, and then gains less.", "easiest_direction_less_the_perfect_crystal_eV": {"r²SCAN": -0.45, "PBEsol": -0.48, "RPBE": -0.39}, "agreement": "The methods agree on the sign. In r²SCAN, PBEsol and RPBE that flux has a lower activation energy along the interface. They span 0.09 eV, or 19% of the largest."}, "log10_rates": {"about": "The common logarithm of (kT/h) exp(−E/kT), per second, with that activation energy as E. The prefactor is assumed, and entropies and correlation are left out, so it may be off by a few powers of ten.", "at_100_C": {"easiest direction": {"r²SCAN": -8.3, "PBEsol": -8.2, "RPBE": -5.5, "spread": 2.8}, "perfect crystal": {"r²SCAN": -6.6, "PBEsol": -8.6, "RPBE": -4.0, "spread": 4.6}}, "at_400_C": {"easiest direction": {"r²SCAN": 1.4, "PBEsol": 1.5, "RPBE": 3.0, "spread": 1.6}, "perfect crystal": {"r²SCAN": 2.4, "PBEsol": 1.2, "RPBE": 3.8, "spread": 2.6}}}}, "structures": {"of": "Br in place of Cu, with one Cu vacancy, at the interface, relaxed in r²SCAN", "cell_A": [[-3.7923, 15.3264, 0.0], [-11.3769, -10.9474, 0.0], [0.0, 0.0, 23.3596]], "interface_at_z_A": 11.68, "symbols": "Ru Ru Ru Ru Ru Ru Ru Ru Ru Ru Ru Ru Ru Ru Ru Ru Ru Ru Ru Ru Ru Ru Ru Ru Ru Ru Ru Ru Ru Ru Ru Ru Ru Ru Ru Ru Cu Cu Cu Cu Cu Cu Cu Cu Cu Cu Cu Cu Cu Cu Cu Cu Cu Cu Cu Cu Cu Cu Cu Cu Cu Cu Cu Cu Cu Cu Cu Cu Cu Cu Cu Cu Cu Cu Cu Ru Ru Ru Ru Ru Ru Ru Ru Ru Ru Ru Ru Ru Ru Ru Ru Ru Ru Ru Ru Ru Ru Ru Ru Ru Ru Ru Ru Ru Ru Ru Ru Ru Ru Ru Ru Ru Ru Ru Ru Ru Ru Ru Ru Ru Ru Ru Ru Ru Ru Ru Ru Ru Ru Ru Ru Ru Ru Ru Ru Ru Ru Ru Ru Ru Ru Ru Ru Ru Ru Ru Ru Ru Ru Ru Ru Ru Ru Ru Ru Ru Ru Ru Ru Ru Ru Ru Ru Ru Ru Ru Ru Ru Ru Ru Ru Ru Ru Ru Ru Ru Ru Ru Ru Ru Ru Ru Ru Cu Cu Cu Cu Cu Cu Cu Cu Cu Cu Cu Cu Cu Cu Cu Cu Cu Cu Cu Cu Cu Cu Cu Cu Cu Cu Cu Cu Cu Cu Cu Cu Cu Cu Cu Cu Cu Cu Cu Cu Cu Cu Cu Cu Cu Cu Cu Cu Cu Cu Cu Cu Cu Cu Cu Cu Cu Cu Cu Cu Cu Cu Cu Cu Cu Cu Cu Cu Cu Cu Cu Cu Cu Cu Cu Cu Cu Cu Cu Cu Cu Cu Cu Cu Cu Cu Cu Cu Cu Cu Cu Cu Cu Cu Cu Cu Cu Cu Cu Cu Cu Cu Cu Cu Cu Cu Cu Cu Cu Cu Cu Cu Cu Cu Cu Cu Cu Cu Cu Cu Cu Cu Cu Cu Cu Cu Cu Cu Cu Cu Cu Cu Cu Cu Cu Cu Cu Cu Cu Cu Cu Cu Cu Cu Cu Cu Cu Cu Cu Cu Cu Cu Cu Cu Cu Cu Cu Cu Cu Cu Cu Cu Cu Cu Cu Cu Cu Cu Cu Cu Cu Cu Cu Cu Cu Cu Cu Cu Cu Cu Cu Cu Cu Cu Cu Cu Cu Cu Cu Cu Cu Cu Cu Cu Cu Cu Cu Cu Cu Cu Cu Cu Cu Cu Cu Cu Cu Cu Cu Cu Cu Cu Cu Cu Cu Cu Cu Cu Cu Cu Cu Cu Cu Cu Cu Cu Cu Cu Cu Cu Cu Cu Br", "lowest_form_A": [[-15.15, 4.38, 19.22], [-3.14, 3.22, 19.2], [-2.56, 0.69, 19.21], [-8.22, 4.76, 19.21], [-5.67, 4.04, 19.2], [-5.11, 1.44, 19.2], [-10.78, 5.44, 19.21], [-7.6, 2.21, 19.21], [-6.98, -0.37, 19.22], [-12.61, 3.62, 19.21], [-10.09, 2.89, 19.21], [-9.49, 0.32, 19.22], [-6.3, 6.56, 19.22], [5.71, 5.42, 19.2], [6.29, 2.88, 19.21], [0.62, 6.95, 19.21], [3.18, 6.23, 19.2], [3.74, 3.63, 19.2], [-1.93, 7.63, 19.21], [1.25, 4.4, 19.21], [1.86, 1.82, 19.22], [-3.76, 5.81, 19.21], [-1.25, 5.08, 19.21], [-0.64, 2.51, 19.22], [-12.62, 13.13, 19.22], [-0.62, 11.98, 19.2], [-0.04, 9.44, 19.21], [-5.7, 13.52, 19.21], [-3.14, 12.8, 19.2], [-2.58, 10.2, 19.2], [-8.25, 14.2, 19.21], [-5.07, 10.97, 19.21], [-4.46, 8.39, 19.22], [-10.09, 12.38, 19.21], [-7.57, 11.64, 19.21], [-6.96, 9.08, 19.22], [-2.05, 1.56, 21.5], [-12.31, 1.55, 21.6], [-13.63, 3.63, 21.5], [-8.44, -0.75, 21.44], [-9.72, 1.51, 21.48], [-11.02, 3.68, 21.46], [-5.84, -0.76, 21.48], [-7.1, 1.33, 21.5], [-8.45, 3.56, 21.46], [-3.31, -0.72, 21.46], [-4.51, 1.46, 21.6], [-5.96, 3.51, 21.6], [-7.22, 5.77, 21.48], [6.8, 3.75, 21.5], [-3.46, 3.74, 21.6], [-4.78, 5.82, 21.5], [0.41, 1.44, 21.44], [-0.87, 3.7, 21.48], [-2.17, 5.87, 21.46], [3.01, 1.43, 21.48], [1.75, 3.52, 21.5], [0.4, 5.75, 21.46], [5.54, 1.46, 21.46], [4.34, 3.64, 21.6], [2.89, 5.7, 21.6], [1.63, 7.96, 21.48], [0.48, 10.32, 21.5], [-9.78, 10.31, 21.6], [-11.1, 12.38, 21.5], [-5.91, 8.01, 21.44], [-7.19, 10.26, 21.48], [-8.49, 12.44, 21.46], [-3.31, 8.0, 21.48], [-4.57, 10.09, 21.5], [-5.92, 12.32, 21.46], [-0.78, 8.03, 21.46], [-1.98, 10.21, 21.6], [-3.43, 12.26, 21.6], [-4.69, 14.53, 21.48], [-1.04, 1.06, 12.81], [-4.24, 4.38, 12.83], [-3.56, 1.82, 12.83], [-9.22, 5.84, 12.87], [-6.72, 5.07, 12.83], [-6.11, 2.5, 12.82], [-5.45, 0.0, 12.83], [-8.61, 3.25, 12.84], [-8.03, 0.69, 12.82], [-7.37, -1.82, 12.82], [-11.19, 4.0, 12.82], [-10.58, 1.42, 12.86], [-6.32, 6.55, 14.95], [-3.17, 3.26, 14.96], [-2.53, 0.71, 14.94], [-8.2, 4.72, 14.94], [-5.68, 3.99, 14.96], [-5.06, 1.45, 14.97], [-10.75, 5.46, 14.92], [-7.58, 2.16, 14.94], [-6.95, -0.38, 14.95], [-12.65, 3.63, 14.93], [-10.12, 2.9, 14.93], [-9.48, 0.35, 14.95], [-1.06, 1.07, 17.1], [-4.21, 4.36, 17.12], [-3.59, 1.8, 17.12], [-9.28, 5.81, 17.08], [-6.75, 5.09, 17.1], [-6.12, 2.54, 17.12], [-5.48, -0.02, 17.1], [-8.64, 3.27, 17.08], [-8.01, 0.72, 17.1], [-13.69, 4.72, 17.1], [-11.16, 4.0, 17.08], [-10.54, 1.44, 17.1], [7.81, 3.25, 12.82], [4.61, 6.57, 12.83], [5.29, 4.01, 12.82], [-0.37, 8.01, 12.83], [2.12, 7.25, 12.83], [2.74, 4.7, 12.83], [3.4, 2.19, 12.81], [0.2, 5.41, 12.84], [0.82, 2.88, 12.81], [1.47, 0.37, 12.8], [-2.33, 6.22, 12.84], [-1.72, 3.64, 12.83], [2.53, 8.74, 14.94], [5.68, 5.45, 14.96], [6.31, 2.9, 14.94], [0.64, 6.91, 14.92], [3.16, 6.18, 14.96], [3.79, 3.64, 14.96], [-1.89, 7.66, 14.92], [1.26, 4.35, 14.94], [1.9, 1.81, 14.93], [-3.8, 5.82, 14.94], [-1.27, 5.09, 14.92], [-0.64, 2.53, 14.94], [7.79, 3.26, 17.1], [4.64, 6.55, 17.11], [5.26, 3.99, 17.11], [-0.43, 8.0, 17.08], [2.1, 7.28, 17.1], [2.73, 4.73, 17.12], [3.36, 2.17, 17.1], [0.2, 5.46, 17.08], [0.84, 2.9, 17.1], [-4.84, 6.92, 17.1], [-2.31, 6.19, 17.08], [-1.69, 3.63, 17.1], [1.49, 9.82, 12.81], [-1.72, 13.13, 12.82], [-1.04, 10.58, 12.83], [-6.7, 14.57, 12.83], [-4.21, 13.81, 12.82], [-3.58, 11.26, 12.83], [-2.92, 8.76, 12.82], [-6.13, 11.98, 12.84], [-5.5, 9.45, 12.82], [-4.84, 6.94, 12.82], [-8.66, 12.79, 12.84], [-8.04, 10.2, 12.82], [-3.79, 15.3, 14.94], [-0.64, 12.03, 14.96], [-0.0, 9.47, 14.94], [-5.68, 13.47, 14.92], [-3.16, 12.75, 14.96], [-2.53, 10.21, 14.96], [-8.22, 14.22, 14.92], [-5.06, 10.92, 14.94], [-4.42, 8.38, 14.94], [-10.12, 12.38, 14.94], [-7.6, 11.66, 14.92], [-6.96, 9.1, 14.94], [1.47, 9.83, 17.1], [-1.68, 13.12, 17.12], [-1.06, 10.56, 17.12], [-6.75, 14.57, 17.08], [-4.22, 13.85, 17.1], [-3.59, 11.3, 17.12], [-2.96, 8.74, 17.1], [-6.12, 12.03, 17.08], [-5.49, 9.48, 17.1], [-11.16, 13.48, 17.1], [-8.63, 12.75, 17.08], [-8.01, 10.2, 17.1], [-0.84, 0.7, 0.18], [-10.98, 0.73, 0.22], [-12.26, 2.95, 0.23], [-7.18, -1.45, 0.18], [-8.47, 0.71, 0.18], [-9.74, 2.91, 0.19], [-10.95, 5.11, 0.19], [-5.9, 0.71, 0.23], [-7.22, 2.86, 0.24], [-8.44, 5.07, 0.19], [-3.34, 0.7, 0.24], [-4.66, 2.9, 0.28], [-5.93, 5.08, 0.22], [-14.77, 4.36, 2.26], [-9.73, -0.02, 2.27], [-11.0, 2.18, 2.28], [-12.25, 4.39, 2.27], [-7.21, -0.0, 2.26], [-8.48, 2.17, 2.27], [-9.72, 4.36, 2.26], [-4.66, -0.01, 2.28], [-5.94, 2.17, 2.3], [-7.2, 4.35, 2.28], [-2.12, -0.03, 2.27], [-3.4, 2.17, 2.3], [-4.67, 4.37, 2.3], [-11.0, 3.64, 4.33], [-5.95, -0.73, 4.34], [-7.22, 1.45, 4.35], [-8.48, 3.63, 4.33], [-3.42, -0.75, 4.33], [-4.69, 1.44, 4.35], [-5.95, 3.64, 4.36], [-7.2, 5.82, 4.34], [-2.15, 1.43, 4.34], [-12.26, 1.45, 4.36], [-13.52, 3.64, 4.35], [-8.48, -0.75, 4.33], [-9.75, 1.44, 4.34], [-9.75, 2.9, 6.4], [-11.04, 5.11, 6.36], [-5.98, 0.73, 6.41], [-7.23, 2.92, 6.42], [-8.46, 5.11, 6.37], [-3.44, 0.7, 6.4], [-4.7, 2.9, 6.42], [-5.94, 5.11, 6.42], [-0.9, 0.7, 6.41], [-11.02, 0.7, 6.41], [-12.26, 2.91, 6.41], [-7.23, -1.47, 6.41], [-8.5, 0.7, 6.4], [-8.48, 2.15, 8.44], [-9.76, 4.45, 8.32], [-4.76, -0.01, 8.45], [-5.99, 2.2, 8.5], [-7.24, 4.39, 8.48], [-2.19, -0.01, 8.46], [-3.47, 2.15, 8.48], [-4.71, 4.35, 8.5], [-14.79, 4.38, 8.5], [-9.77, -0.08, 8.46], [-11.02, 2.14, 8.46], [-12.3, 4.38, 8.45], [-7.26, -0.02, 8.5], [-7.34, 5.93, 10.55], [-12.24, 1.36, 10.58], [-9.66, 1.21, 10.52], [-13.5, 3.59, 10.55], [-6.01, -0.88, 10.54], [-3.57, -0.74, 10.45], [-7.18, 1.45, 10.55], [-4.78, 1.44, 10.58], [-2.23, 1.46, 10.56], [-6.04, 3.69, 10.58], [-8.46, -0.83, 10.59], [8.0, 2.89, 0.18], [-2.14, 2.92, 0.22], [-3.41, 5.14, 0.24], [1.67, 0.74, 0.18], [0.38, 2.9, 0.18], [-0.89, 5.1, 0.19], [-2.11, 7.3, 0.19], [2.95, 2.9, 0.22], [1.63, 5.05, 0.23], [0.41, 7.26, 0.19], [5.51, 2.89, 0.24], [4.19, 5.09, 0.28], [2.92, 7.27, 0.22], [-5.92, 6.56, 2.26], [-0.88, 2.16, 2.26], [-2.15, 4.37, 2.27], [-3.4, 6.58, 2.27], [1.64, 2.18, 2.26], [0.36, 4.36, 2.26], [-0.88, 6.56, 2.26], [4.19, 2.18, 2.27], [2.9, 4.36, 2.29], [1.65, 6.54, 2.27], [6.73, 2.16, 2.27], [5.45, 4.36, 2.29], [4.18, 6.56, 2.3], [-2.16, 5.83, 4.32], [2.9, 1.46, 4.32], [1.62, 3.64, 4.32], [0.36, 5.82, 4.32], [5.44, 1.44, 4.32], [4.16, 3.64, 4.34], [2.9, 5.82, 4.34], [1.65, 8.01, 4.33], [6.7, 3.63, 4.34], [-3.42, 3.63, 4.35], [-4.68, 5.84, 4.34], [0.37, 1.45, 4.33], [-0.9, 3.63, 4.32], [-0.92, 5.09, 6.37], [-2.19, 7.29, 6.38], [2.86, 2.93, 6.38], [1.61, 5.1, 6.38], [0.36, 7.28, 6.38], [5.41, 2.9, 6.39], [4.15, 5.09, 6.41], [2.9, 7.28, 6.4], [7.96, 2.91, 6.4], [-2.18, 2.88, 6.4], [-3.44, 5.09, 6.4], [1.62, 0.73, 6.4], [0.34, 2.9, 6.4], [0.34, 4.38, 8.43], [-0.95, 6.55, 8.39], [4.07, 2.22, 8.42], [2.85, 4.41, 8.46], [1.62, 6.58, 8.44], [6.67, 2.21, 8.45], [5.39, 4.36, 8.48], [4.16, 6.54, 8.48], [-5.97, 6.56, 8.51], [-0.92, 2.15, 8.48], [-2.19, 4.31, 8.43], [-3.47, 6.54, 8.45], [1.58, 2.21, 8.48], [1.51, 8.09, 10.54], [-3.41, 3.56, 10.57], [-0.8, 3.64, 10.51], [-4.75, 5.74, 10.57], [2.77, 1.42, 10.51], [-2.18, 5.69, 10.43], [5.27, 1.75, 10.46], [1.62, 3.75, 10.55], [4.03, 3.75, 10.58], [0.33, 5.95, 10.42], [6.68, 3.74, 10.56], [2.85, 5.93, 10.57], [0.35, 1.45, 10.59], [1.68, 9.46, 0.18], [-8.46, 9.49, 0.22], [-9.73, 11.71, 0.23], [-4.65, 7.3, 0.18], [-5.94, 9.46, 0.18], [-7.21, 11.67, 0.19], [-8.43, 13.87, 0.19], [-3.37, 9.47, 0.22], [-4.69, 11.62, 0.23], [-5.91, 13.82, 0.19], [-0.81, 9.46, 0.24], [-2.13, 11.66, 0.28], [-3.4, 13.84, 0.22], [-12.24, 13.12, 2.26], [-7.2, 8.73, 2.26], [-8.47, 10.94, 2.27], [-9.72, 13.15, 2.27], [-4.68, 8.76, 2.26], [-5.96, 10.92, 2.27], [-7.2, 13.12, 2.26], [-2.13, 8.75, 2.28], [-3.41, 10.93, 2.3], [-4.67, 13.11, 2.27], [0.4, 8.73, 2.27], [-0.87, 10.93, 2.3], [-2.14, 13.13, 2.3], [-8.48, 12.4, 4.32], [-3.43, 8.03, 4.33], [-4.69, 10.21, 4.34], [-5.95, 12.39, 4.32], [-0.89, 8.02, 4.33], [-2.16, 10.21, 4.35], [-3.41, 12.4, 4.35], [-4.67, 14.58, 4.33], [0.38, 10.19, 4.34], [-9.74, 10.2, 4.35], [-11.0, 12.4, 4.34], [-5.95, 8.02, 4.33], [-7.22, 10.2, 4.33], [-7.22, 11.66, 6.37], [-8.5, 13.86, 6.38], [-3.45, 9.49, 6.4], [-4.69, 11.68, 6.39], [-5.95, 13.86, 6.38], [-0.92, 9.47, 6.4], [-2.16, 11.67, 6.42], [-3.4, 13.86, 6.41], [1.62, 9.45, 6.41], [-8.49, 9.46, 6.4], [-9.75, 11.66, 6.4], [-4.7, 7.3, 6.41], [-5.96, 9.48, 6.4], [-5.94, 10.97, 8.44], [-7.23, 13.13, 8.39], [-2.24, 8.75, 8.45], [-3.44, 10.97, 8.48], [-4.66, 13.17, 8.44], [0.31, 8.72, 8.46], [-0.93, 10.92, 8.49], [-2.13, 13.13, 8.49], [-12.28, 13.1, 8.49], [-7.22, 8.75, 8.48], [-8.48, 10.9, 8.43], [-9.76, 13.1, 8.45], [-4.73, 8.76, 8.5], [-4.77, 14.7, 10.54], [-9.69, 10.19, 10.57], [-7.07, 10.25, 10.52], [-11.0, 12.32, 10.56], [-3.54, 7.88, 10.54], [-8.41, 12.3, 10.43], [-1.1, 7.97, 10.47], [-4.65, 10.29, 10.55], [-2.26, 10.17, 10.59], [-5.91, 12.54, 10.44], [0.26, 10.14, 10.56], [-3.41, 12.48, 10.58], [-5.96, 8.02, 10.6], [-9.85, 3.66, 10.66]], "top_of_the_easiest_route_A": [[-15.15, 4.38, 19.22], [-3.14, 3.22, 19.2], [-2.56, 0.69, 19.21], [-8.22, 4.76, 19.21], [-5.67, 4.04, 19.2], [-5.11, 1.44, 19.2], [-10.78, 5.44, 19.21], [-7.6, 2.21, 19.21], [-6.98, -0.37, 19.22], [-12.61, 3.62, 19.21], [-10.09, 2.89, 19.21], [-9.49, 0.32, 19.22], [-6.3, 6.56, 19.22], [5.71, 5.42, 19.2], [6.29, 2.88, 19.21], [0.62, 6.95, 19.21], [3.18, 6.23, 19.2], [3.74, 3.63, 19.2], [-1.93, 7.63, 19.21], [1.25, 4.4, 19.21], [1.86, 1.82, 19.22], [-3.76, 5.81, 19.21], [-1.25, 5.08, 19.21], [-0.64, 2.51, 19.22], [-12.62, 13.13, 19.22], [-0.62, 11.98, 19.2], [-0.04, 9.44, 19.21], [-5.7, 13.52, 19.21], [-3.14, 12.8, 19.2], [-2.58, 10.2, 19.2], [-8.25, 14.2, 19.21], [-5.07, 10.97, 19.21], [-4.46, 8.39, 19.22], [-10.09, 12.38, 19.21], [-7.57, 11.64, 19.21], [-6.96, 9.08, 19.22], [-2.05, 1.56, 21.5], [-12.31, 1.55, 21.6], [-13.63, 3.63, 21.5], [-8.44, -0.75, 21.44], [-9.72, 1.51, 21.48], [-11.02, 3.68, 21.46], [-5.84, -0.76, 21.48], [-7.1, 1.33, 21.5], [-8.45, 3.56, 21.46], [-3.31, -0.72, 21.46], [-4.51, 1.46, 21.6], [-5.96, 3.51, 21.6], [-7.22, 5.77, 21.48], [6.8, 3.75, 21.5], [-3.46, 3.74, 21.6], [-4.78, 5.82, 21.5], [0.41, 1.44, 21.44], [-0.87, 3.7, 21.48], [-2.17, 5.87, 21.46], [3.01, 1.43, 21.48], [1.75, 3.52, 21.5], [0.4, 5.75, 21.46], [5.54, 1.46, 21.46], [4.34, 3.64, 21.6], [2.89, 5.7, 21.6], [1.63, 7.96, 21.48], [0.48, 10.32, 21.5], [-9.78, 10.31, 21.6], [-11.1, 12.38, 21.5], [-5.91, 8.01, 21.44], [-7.19, 10.26, 21.48], [-8.49, 12.44, 21.46], [-3.31, 8.0, 21.48], [-4.57, 10.09, 21.5], [-5.92, 12.32, 21.46], [-0.78, 8.03, 21.46], [-1.98, 10.21, 21.6], [-3.43, 12.26, 21.6], [-4.69, 14.53, 21.48], [-1.05, 1.1, 12.89], [-4.24, 4.37, 12.83], [-3.57, 1.82, 12.84], [-9.23, 5.84, 12.81], [-6.74, 5.06, 12.82], [-6.13, 2.51, 12.83], [-5.48, 0.02, 12.83], [-8.68, 3.24, 12.84], [-8.04, 0.7, 12.82], [-7.39, -1.83, 12.82], [-11.2, 4.03, 12.84], [-10.58, 1.46, 12.82], [-6.33, 6.55, 14.93], [-3.18, 3.27, 14.97], [-2.55, 0.72, 14.97], [-8.22, 4.72, 14.91], [-5.7, 3.99, 14.96], [-5.07, 1.45, 14.96], [-10.76, 5.47, 14.9], [-7.6, 2.17, 14.94], [-6.97, -0.38, 14.94], [-12.66, 3.63, 14.96], [-10.13, 2.9, 14.94], [-9.5, 0.35, 14.94], [-1.07, 1.08, 17.11], [-4.22, 4.37, 17.12], [-3.6, 1.8, 17.12], [-9.28, 5.81, 17.07], [-6.76, 5.1, 17.1], [-6.13, 2.55, 17.12], [-5.49, -0.02, 17.1], [-8.65, 3.28, 17.08], [-8.02, 0.72, 17.1], [-13.7, 4.73, 17.11], [-11.16, 4.0, 17.08], [-10.54, 1.44, 17.1], [7.81, 3.26, 12.8], [4.6, 6.55, 12.83], [5.28, 4.01, 12.82], [-0.4, 8.03, 12.84], [2.1, 7.24, 12.83], [2.72, 4.69, 12.82], [3.34, 2.16, 12.71], [0.17, 5.43, 12.84], [0.81, 2.9, 12.83], [1.44, 0.38, 12.9], [-2.36, 6.24, 12.83], [-1.73, 3.66, 12.83], [2.52, 8.73, 14.94], [5.67, 5.45, 14.95], [6.31, 2.9, 14.93], [0.62, 6.92, 14.92], [3.15, 6.18, 14.95], [3.78, 3.62, 14.91], [-1.91, 7.66, 14.92], [1.25, 4.37, 14.94], [1.88, 1.82, 14.95], [-3.81, 5.82, 14.94], [-1.29, 5.1, 14.93], [-0.65, 2.55, 14.96], [7.78, 3.26, 17.09], [4.63, 6.55, 17.11], [5.25, 3.98, 17.11], [-0.43, 8.01, 17.08], [2.1, 7.28, 17.1], [2.73, 4.73, 17.11], [3.36, 2.17, 17.09], [0.2, 5.47, 17.08], [0.83, 2.91, 17.1], [-4.85, 6.92, 17.1], [-2.32, 6.19, 17.08], [-1.69, 3.64, 17.1], [1.49, 9.83, 12.81], [-1.71, 13.16, 12.81], [-1.04, 10.59, 12.82], [-6.76, 14.6, 12.89], [-4.23, 13.84, 12.86], [-3.61, 11.27, 12.82], [-2.95, 8.78, 12.82], [-6.16, 12.02, 12.83], [-5.51, 9.47, 12.81], [-4.85, 6.94, 12.81], [-8.69, 12.8, 12.83], [-8.05, 10.22, 12.82], [-3.81, 15.31, 14.99], [-0.66, 12.03, 14.95], [-0.01, 9.48, 14.93], [-5.71, 13.48, 14.94], [-3.17, 12.75, 14.94], [-2.54, 10.22, 14.95], [-8.23, 14.23, 14.93], [-5.07, 10.94, 14.93], [-4.44, 8.39, 14.94], [-10.13, 12.38, 14.94], [-7.61, 11.66, 14.93], [-6.97, 9.11, 14.94], [1.46, 9.83, 17.1], [-1.69, 13.12, 17.12], [-1.07, 10.56, 17.11], [-6.76, 14.57, 17.09], [-4.23, 13.85, 17.11], [-3.6, 11.31, 17.11], [-2.96, 8.74, 17.09], [-6.13, 12.03, 17.08], [-5.49, 9.48, 17.1], [-11.17, 13.48, 17.1], [-8.64, 12.76, 17.08], [-8.02, 10.2, 17.1], [-0.81, 0.68, 0.18], [-10.95, 0.72, 0.22], [-12.22, 2.94, 0.24], [-7.15, -1.47, 0.18], [-8.44, 0.69, 0.18], [-9.71, 2.9, 0.2], [-10.92, 5.1, 0.19], [-5.87, 0.69, 0.22], [-7.19, 2.85, 0.24], [-8.41, 5.05, 0.19], [-3.31, 0.69, 0.23], [-4.62, 2.88, 0.28], [-5.9, 5.06, 0.22], [-14.71, 4.34, 2.26], [-9.67, -0.06, 2.26], [-10.94, 2.15, 2.28], [-12.19, 4.36, 2.27], [-7.15, -0.04, 2.26], [-8.43, 2.13, 2.27], [-9.66, 4.33, 2.26], [-4.6, -0.04, 2.27], [-5.88, 2.14, 2.3], [-7.14, 4.32, 2.28], [-2.06, -0.06, 2.26], [-3.34, 2.13, 2.3], [-4.61, 4.34, 2.3], [-10.91, 3.59, 4.33], [-5.87, -0.78, 4.34], [-7.14, 1.4, 4.35], [-8.39, 3.59, 4.33], [-3.33, -0.79, 4.32], [-4.6, 1.4, 4.34], [-5.86, 3.59, 4.35], [-7.11, 5.78, 4.33], [-2.06, 1.38, 4.34], [-12.18, 1.4, 4.35], [-13.43, 3.6, 4.33], [-8.39, -0.79, 4.34], [-9.66, 1.39, 4.34], [-9.63, 2.84, 6.4], [-10.86, 5.06, 6.36], [-5.87, 0.67, 6.41], [-7.11, 2.85, 6.41], [-8.36, 5.04, 6.38], [-3.34, 0.66, 6.38], [-4.58, 2.84, 6.42], [-5.82, 5.04, 6.4], [-0.77, 0.64, 6.41], [-10.91, 0.64, 6.41], [-12.14, 2.84, 6.39], [-7.11, -1.52, 6.42], [-8.39, 0.65, 6.42], [-8.35, 2.11, 8.48], [-9.58, 4.29, 8.44], [-4.62, -0.09, 8.44], [-5.84, 2.12, 8.49], [-7.05, 4.33, 8.43], [-2.11, -0.08, 8.37], [-3.32, 2.09, 8.48], [-4.54, 4.29, 8.48], [-14.53, 4.34, 8.42], [-9.64, -0.13, 8.49], [-10.85, 2.05, 8.45], [-12.02, 4.29, 8.41], [-7.12, -0.08, 8.51], [-7.2, 5.86, 10.51], [-12.09, 1.37, 10.58], [-9.45, 1.23, 10.55], [-5.89, -0.96, 10.55], [-10.57, 3.28, 10.53], [-3.48, -0.92, 10.45], [-7.01, 1.38, 10.57], [-4.62, 1.3, 10.57], [-8.19, 3.66, 10.46], [-2.14, 1.4, 10.57], [-5.77, 3.62, 10.57], [-8.35, -0.87, 10.59], [8.04, 2.87, 0.17], [-2.1, 2.9, 0.22], [-3.38, 5.12, 0.24], [1.7, 0.72, 0.18], [0.41, 2.88, 0.18], [-0.86, 5.08, 0.19], [-2.07, 7.28, 0.19], [2.98, 2.88, 0.22], [1.66, 5.04, 0.24], [0.44, 7.24, 0.19], [5.54, 2.88, 0.23], [4.22, 5.08, 0.28], [2.95, 7.25, 0.22], [-5.86, 6.52, 2.26], [-0.82, 2.13, 2.26], [-2.09, 4.33, 2.28], [-3.34, 6.54, 2.27], [1.71, 2.15, 2.26], [0.43, 4.32, 2.27], [-0.82, 6.52, 2.26], [4.25, 2.15, 2.27], [2.97, 4.33, 2.29], [1.71, 6.51, 2.27], [6.79, 2.13, 2.26], [5.51, 4.33, 2.29], [4.24, 6.53, 2.3], [-2.06, 5.78, 4.33], [3.0, 1.42, 4.33], [1.72, 3.59, 4.34], [0.46, 5.78, 4.32], [5.54, 1.4, 4.32], [4.26, 3.59, 4.34], [2.99, 5.78, 4.34], [1.73, 7.97, 4.33], [6.79, 3.58, 4.33], [-3.33, 3.58, 4.35], [-4.58, 5.78, 4.34], [0.47, 1.4, 4.34], [-0.81, 3.57, 4.34], [-0.79, 5.01, 6.38], [-2.06, 7.23, 6.38], [2.99, 2.87, 6.4], [1.73, 5.05, 6.39], [0.47, 7.23, 6.37], [5.54, 2.86, 6.38], [4.26, 5.05, 6.4], [3.02, 7.23, 6.4], [8.06, 2.83, 6.41], [-2.05, 2.82, 6.4], [-3.3, 5.02, 6.4], [1.79, 0.68, 6.4], [0.48, 2.84, 6.42], [0.5, 4.3, 8.46], [-0.79, 6.47, 8.39], [4.25, 2.15, 8.41], [3.0, 4.33, 8.47], [1.77, 6.53, 8.43], [6.75, 2.09, 8.47], [5.51, 4.29, 8.47], [4.29, 6.48, 8.48], [-5.83, 6.48, 8.49], [-0.76, 2.09, 8.49], [-2.02, 4.24, 8.45], [-3.3, 6.46, 8.46], [1.8, 2.11, 8.55], [1.66, 8.06, 10.51], [-3.26, 3.52, 10.59], [-0.67, 3.57, 10.54], [-4.56, 5.7, 10.56], [2.48, -0.04, 10.66], [-1.96, 5.64, 10.46], [5.04, 1.26, 10.51], [1.78, 3.65, 10.57], [4.17, 3.57, 10.55], [0.54, 5.87, 10.43], [6.64, 3.5, 10.55], [3.02, 5.85, 10.57], [0.58, 1.5, 10.63], [1.71, 9.44, 0.18], [-8.42, 9.48, 0.22], [-9.7, 11.7, 0.24], [-4.62, 7.29, 0.18], [-5.91, 9.45, 0.17], [-7.18, 11.65, 0.19], [-8.4, 13.85, 0.19], [-3.34, 9.45, 0.22], [-4.66, 11.6, 0.23], [-5.88, 13.8, 0.19], [-0.78, 9.45, 0.23], [-2.1, 11.65, 0.28], [-3.37, 13.82, 0.22], [-12.18, 13.1, 2.26], [-7.14, 8.7, 2.25], [-8.41, 10.91, 2.27], [-9.66, 13.12, 2.27], [-4.62, 8.72, 2.26], [-5.9, 10.89, 2.26], [-7.14, 13.09, 2.25], [-2.07, 8.72, 2.27], [-3.35, 10.9, 2.29], [-4.61, 13.08, 2.27], [0.46, 8.7, 2.27], [-0.81, 10.9, 2.3], [-2.08, 13.1, 2.29], [-8.39, 12.35, 4.32], [-3.34, 7.98, 4.33], [-4.61, 10.15, 4.33], [-5.86, 12.34, 4.31], [-0.8, 7.97, 4.32], [-2.08, 10.16, 4.35], [-3.33, 12.35, 4.34], [-4.58, 14.54, 4.32], [0.46, 10.15, 4.34], [-9.65, 10.16, 4.34], [-10.91, 12.36, 4.34], [-5.86, 7.96, 4.33], [-7.13, 10.14, 4.32], [-7.12, 11.58, 6.36], [-8.38, 13.8, 6.38], [-3.34, 9.42, 6.4], [-4.59, 11.59, 6.36], [-5.84, 13.79, 6.36], [-0.81, 9.42, 6.39], [-2.06, 11.61, 6.41], [-3.28, 13.81, 6.39], [1.74, 9.4, 6.4], [-8.38, 9.39, 6.4], [-9.63, 11.6, 6.4], [-4.58, 7.22, 6.41], [-5.86, 9.39, 6.4], [-5.84, 10.82, 8.42], [-7.1, 13.02, 8.39], [-2.1, 8.68, 8.43], [-3.32, 10.89, 8.48], [-4.53, 13.03, 8.35], [0.45, 8.68, 8.43], [-0.81, 10.86, 8.48], [-1.97, 13.08, 8.49], [-12.14, 13.05, 8.49], [-7.13, 8.62, 8.49], [-8.36, 10.8, 8.44], [-9.61, 13.02, 8.47], [-4.6, 8.66, 8.49], [-9.59, 10.07, 10.58], [-7.0, 10.05, 10.54], [-10.86, 12.26, 10.56], [-3.36, 7.81, 10.54], [-8.26, 12.15, 10.48], [-0.9, 7.9, 10.42], [-4.51, 10.12, 10.55], [-2.1, 10.07, 10.56], [-5.75, 12.25, 10.38], [0.38, 10.13, 10.54], [-3.16, 12.32, 10.55], [-5.86, 7.92, 10.59], [-15.81, 3.66, 10.49]]}, "run_times": ["search for forms and paths on the learned potential PET-MAD, 8 runs (107 to 417 atoms): 3 to 3,303 s each on 8 vCPUs (AMD EPYC, Intel Xeon).", "search for forms and paths on the learned potential PET-MAD, 2 runs (416 to 418 atoms): 4,461 to 4,832 s each on 60 vCPUs (Intel Xeon).", "force constants on the learned potential PET-MAD, from which DFT's optimiser starts, 14 runs (416 to 417 atoms): 76 to 258 s each on 32 vCPUs (AMD EPYC, AMD EPYC 9755, Intel Xeon).", "r²SCAN relaxations of forms, paths and saddles in the DFT code, 20 runs (416 to 417 atoms): 22 to 537 s each on one H100.", "search for forms and paths on the learned potential PET-MAD, 14 runs (416 to 417 atoms): 2 to 1,170 s each on 32 vCPUs (AMD EPYC, AMD EPYC 9755, Intel Xeon).", "r²SCAN single point, with a search for lower electronic states, in the DFT code, 14 runs (107 to 417 atoms): 32 to 313 s each on one H100.", "PBEsol stresses of the perfect crystal, for its lattice, in the DFT code (1 atoms): 4 s on 16 vCPUs (AMD EPYC).", "PBEsol single point, with a search for lower electronic states, in the DFT code, 5 runs (416 to 417 atoms): 62 to 81 s each on one H100.", "RPBE stresses of the perfect crystal, for its lattice, in the DFT code (1 atoms): 5 s on 16 vCPUs (AMD EPYC).", "RPBE single point, with a search for lower electronic states, in the DFT code, 5 runs (416 to 417 atoms): 85 to 99 s each on one H100.", "r²SCAN relaxations of forms, paths and saddles in the DFT code, 5 runs (107 to 108 atoms): 136 to 491 s each on 8 vCPUs (AMD EPYC 9755).", "PBEsol single point, with a search for lower electronic states, in the DFT code, 4 runs (107 to 108 atoms): 311 to 722 s each on 8 vCPUs (AMD EPYC, AMD EPYC 9755).", "RPBE single point, with a search for lower electronic states, in the DFT code, 4 runs (107 to 108 atoms): 339 to 756 s each on 8 vCPUs (AMD EPYC, AMD EPYC 9755).", "r²SCAN single point, with a search for lower electronic states, in the DFT code (108 atoms): 371 s on 16 vCPUs (AMD EPYC)."]}